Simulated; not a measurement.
{"formula": "Zr2Zn2C", "space_group": "R-3m", "property": "optical response and colour of a metal", "method": {"name": "r²SCAN", "program": "dft", "known_error": "In our tests on 21 metals, its reflectance near 633 nm missed the measured one by 4 percentage points in the median, but by 19 to 28 in copper, TiN and AuAl₂, and in an earlier test by 38 in VN."}, "notes": ["The spectrum is that of independent particles, without local fields or spin–orbit coupling. The free electrons' damping isn't calculated, but taken as 0.1 eV. The transitions between bands are smeared by 0.1 eV, and their lifetimes, which would smooth peaks and dips, are left out.", "A reflectance is a flat surface's at normal incidence, and the colour is that of its mirror reflection in daylight. They and ε are means over polarisations. The film is free-standing and has that mean ε, and the sunlight is AM1.5G. The sphere is far smaller than the wavelength, and a value for a range is a mean over photon energy.", "The lowest plasmon is taken as the first energy at which ε₁ rises through zero with an ε₂ under 2, or under 5 if that zero is sharp. The strongest peak of energy loss can lie far higher. Over 8 eV ε₁ often grazes zero, so the plasmon can be many eV wide, and another zero could have counted. Its energy hasn't been tested against measurement."], "values": {"unscreened_plasma_energy_of_free_electrons_eV": 3.58, "least_unscreened_plasma_energy_over_polarisations_eV": 3.13, "polarisation_of_plasmon_and_onset": "across c", "lowest_plasmon_eV": 15.76, "interband_onset_eV": null, "reflectance_percent": {"450 nm": 56, "550 nm": 60, "633 nm": 64, "650 nm": 64}, "permittivity_at_633_nm": {"ε1": -5.8, "ε2": 31}, "interband_ε2": {"0.5 eV": 30, "0.75 eV": 30, "1 eV": 32, "1.25 eV": 35, "1.5 eV": 43, "2 eV": 29, "3 eV": 15, "5 eV": 6.6}, "plasmonic_quality_−ε1/ε2_at_633_nm": 0.19, "colour_CIELAB": {"L*": 82, "a*": 1, "b*": 4, "C*": 4}, "sunlight_absorbed_by_an_opaque_piece_percent": 40, "daylight_through_a_10_nm_film_percent": 18, "width_of_hyperbolic_range_eV": 0.0, "absorption_of_a_small_sphere_in_water_um2_per_um3": {"400 to 700 nm": 13, "700 to 1350 nm": 3.0}, "mean_interband_ε2_from_800_to_2500_nm": 34}, "structure": {"cell": {"a": 3.303, "c": 26.271}, "sites": [["Zr", "6c", 0, 0, 0.382], ["Zn", "6c", 0, 0, 0.1337], ["C", "3a", 0, 0, 0]], "relaxed_in": "r²SCAN", "starting_structure": "a guess, made by putting other elements into a known structure and scaling its cell"}, "ground_state": {"method": "r²SCAN", "program": "dft", "energy_above_hull_meV_per_atom": 185, "magnetic_order": "none"}, "notes_on_the_results": {"notes": ["The free electrons' plasma energy is 3.58 eV (3.8 across c and 3.1 along c). The plasmon is given for light polarised across c, where the crystal conducts best. That polarisation's ε₁ first rises through zero at 0.61 eV, but with an ε₂ of 30 that is too damped to count as a plasmon. The lowest zero that is sharp, or has little loss, is the plasmon at 15.76 eV. By axis, the lowest plasmons are: none under 8 eV (a zero at 0.61 eV is too damped) across c and 6.03 eV (a zero at 0.44 eV is too damped) along c.", "Up to 8 eV, the mean ε₂ of the transitions between bands has local peaks of 44 at 1.6 eV and 6.2 at 6.6 eV. For light polarised across c, the ε₂ of the transitions between bands is already over 1 at 0.3 eV, the lowest energy that is looked at, so no onset is given. A clear window, in which it stays under 1 just above the plasmon, is looked for only where the plasmon lies under 5 eV.", "At 633 nm, depending on the polarisation, it reflects 65% across c and 60% along c, a contrast of 5 points.", "The absorption of a small sphere of it in water has no strong, clear peak between 0.5 and 5 eV, but rises to 80 μm² per μm³ by 5 eV. The sphere's plasmon needs ε₁ near −3.5 and a small ε₂.", "From 6.03 eV to 6.46 eV, ε₁ is negative for one polarisation and positive for another, and that is the widest of several such stretches. But to count as hyperbolic it has to be larger in size than ε₂ in both, and no such range is 0.05 eV wide. Within that stretch it comes nearest at 6.24 eV, where ε is −1.7 + 4.6i across c and 0.94 + 5.4i along c."]}, "run_times": {"this_property": ["r²SCAN single point with independent-particle optics (5 atoms, 784 k-points, 63 bands, k·p interpolation between the k-points): 37 s on 4 vCPUs (AMD EPYC)."]}}